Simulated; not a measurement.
{"formula": "Tl2PbPu3O12", "space_group": "C2", "property": "effective masses", "method": {"name": "r²SCAN without spin–orbit coupling or phonons, as the bare bands' conductivity masses, averaged over each edge's carriers at 300 K", "program": "The DFT code and BoltzTraP2 26.3.1"}, "notes": ["A carrier's mass is the harmonic mean over directions.", "The distance to the next band is the least at one k-point, among the states within 0.1 eV of the edge.", "The moments are held in their order, which a real crystal may have lost at 300 K. Another order, even of nearly the same energy, can halve or double a heavy mass.", "Values are capped at 50 mₑ. A heavier mass is only rough, and the interpolation's noise can make it far too light.", "In reality an actinide's 5f bands are much changed by spin–orbit coupling and by correlation, which are left out, so the figures for any edge that is made of them are only a rough guide.", "The remaining notes are on the crystal's structure and ground state.", "A partly filled 5f shell has several states in r²SCAN, and a calculation can end in one that is up to 0.1 eV per atom above the lowest, with another gap and another ranking of the magnetic orders. An order of the 5f electrons can distort a crystal far more here than it really does: in our tests it strained a cubic one by 3.5%.", "r²SCAN puts the filled 5f levels of plutonium too high and the empty ones too low, so the real gap may be much wider than r²SCAN's, as it was by 1.5 to 2 eV in our tests of three dioxides.", "The ground state's band edges weren't searched for again with spin–orbit coupling, so its gap with that may be too wide. The ground state's two gaps alone don't show whether spin–orbit coupling has inverted the bands.", "With spin–orbit coupling a gap in r²SCAN is usually too narrow, unless the bands are inverted, so it needn't be nearer the real one than the gap without.", "r²SCAN can choose the wrong magnetic order, or give one to a crystal that really has none."], "caution": "Some of these results are doubtful; see the notes after them.", "values": {"electron_mass_mₑ": 11, "electron_masses_by_direction_mₑ": {"along b": 3.8, "at 18° from the normal to the ab plane": "over 50", "at 18° from a": "over 50"}, "electron_density_of_states_mass_mₑ": 11, "effective_density_of_conduction_states_at_300_K_per_cm3": 9.7e+20, "distance_to_the_next_conduction_band_of_its_spin_eV": 0.0, "hole_mass_mₑ": 9.0, "hole_masses_by_direction_mₑ": {"along b": 3.8, "along c": 14, "normal to the bc plane": "over 50"}, "hole_density_of_states_mass_mₑ": 7.0, "effective_density_of_valence_states_at_300_K_per_cm3": 4.7e+20, "distance_to_the_next_valence_band_of_its_spin_eV": 0.18}, "structure": {"cell": {"a": 11.775, "b": 8.044, "c": 7.236, "beta": 117.42}, "sites": [["Tl", "4c", 0.1, 0, 0.3788], ["Pb", "2a", 0, 0.4727, 0], ["Pu", "2b", 0, 0.507, 0.5], ["Pu", "4c", 0.2483, 0.7559, 0.9978], ["O", "4c", 0.0771, 0.3189, 0.7545], ["O", "4c", 0.0784, 0.6994, 0.7458], ["O", "4c", 0.1368, 0.5062, 0.4518], ["O", "4c", 0.1602, 0.2128, 0.1462], ["O", "4c", 0.1615, 0.8023, 0.1437], ["O", "4c", 0.2365, 0.0062, 0.8957]], "relaxed_in": "r²SCAN", "starting_structure": "a calculated one from the Alexandria database"}, "ground_state": {"method": "r²SCAN", "program": "dft", "energy_above_hull_meV_per_atom": 109, "magnetic_order": "antiferromagnetic", "kind_of_order_is_decided_in_this_method": false}, "notes_on_the_results": {"notes": ["Electrons: 3.75 mₑ along b, 75 at 18° from the normal to the ab plane and 250 at 18° from a, with a harmonic mean of 10.6. Their density-of-states mass, with all bands and valleys, is 11.4 mₑ. At the edge's own wavevector, the next band of its spin lies 0.03 eV higher. Among the states within 0.1 eV of the edge, that vertical distance falls to zero.", "Holes: 3.83 mₑ along b, 14.0 along c and 1400 normal to the bc plane, with a harmonic mean of 9.00. Their density-of-states mass, with all bands and valleys, is 7.02 mₑ. At the edge's own wavevector, the next band of its spin lies 0.34 eV lower. Among the states within 0.1 eV of the edge, that vertical distance falls to about 0.18 eV.", "The gap of these bands, 1.08 eV, is well under HSE06's, 2.48, so their edges may be other states than the real ones, or have other shapes.", "The magnetic cell is twice as large as the crystal's primitive cell. That folds the bands, so the next band can be the same one, brought from another wavevector.", "The remaining notes are on the crystal's structure and ground state.", "The crystal's relaxation began in space group R-3m with 18 atoms in the primitive cell, and didn't keep that symmetry.", "The ground state's moments on plutonium are the spins alone, without the orbital moments that spin–orbit coupling brings. The real moments on plutonium, and their order, may be quite different, or they may vanish.", "Against the structure on which the magnetic orders were first compared, the lowest one's relaxation strains the crystal by up to 1.4% and shifts atoms by up to 0.26 Å."], "on_the_method": {"known_error": "We have no test on magnets or on bands as narrow as its electrons' and holes', whose masses depend strongly on the functional, and whose real carriers often hop as small polarons."}}, "run_times": {"this_property": ["r²SCAN single point with band energies, 6 runs (36 atoms, 60 k-points, spin-polarised): from 1.9 min (bands at 32 k-points) to 21 min (bands at 160 k-points) on 16 vCPUs, summing to 60 min.", "BoltzTraP2, band interpolation and Boltzmann transport (36 atoms, 24 bands, 145 irreducible k-points): 4 s on 4 vCPUs (Intel Xeon).", "Together these used 16 vCPU-hours."]}}